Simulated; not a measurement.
{"material": "amorphous Zr₀.₇La₀.₃O₁.₈₅ on monolayer MoS₂", "family": "amorphous insulators on monolayer channels", "design": {"channel": "MoS2", "host": "Zr", "guest": "La", "share": 0.3, "nitrogen": 0}, "what": "one periodic stack of amorphous Zr₀.₇La₀.₃O₁.₈₅ and monolayer MoS₂, with two interfaces", "formula": "La12Mo12Zr28H8O78S24", "method": "A stack is periodic, with one perfect trigonal prismatic sheet of 12 formula units between the two faces of a film of the insulator. The film was melted and quenched alone by the learned potential PET-MAD, with every mass set to 25 u, and four hydrogens on each face, which extra anions balance (two H₂O in an oxide). Restraints kept it within 21 Å, the anions apart, and each hydrogen on an anion near its face. That potential, with D3's dispersion, laid the sheet on the film and set the stack's height. Then r²SCAN+rVV10 relaxed its atoms for up to about eight steps at Γ, and r²SCAN at one other k-point lined up the sheet and the film's middle by the potentials at their atoms. The insulator's edges are medians over 6 cells of the glass alone, which PET-MAD quenched and r²SCAN relaxed. They are from PBE0 with 1/ε∞ of exact exchange, in one snapshot of PET-MAD's zero-point and 300 K vibrations. The sheet is cut from the 2H crystal, as r²SCAN+rVV10 relaxes that. Its edges are the free sheet's in HSE06, each moved as spin–orbit coupling moves r²SCAN's. The code is our DFT code, but for the crystal, the spin–orbit shifts and the glass's ε∞, which are VASP's.", "check_against_measurements": {"summary": "This method failed its check, against 20 barriers for holes by photoemission on MoS₂ and WS₂ of one or more layers. A change of insulator was 1.31 eV off (root mean square), where 0.5 was allowed and predicting no change gives 1.28. The values were 1.0 eV off, and the worst, one each of TiO₂ and ZnO, 2.5 eV. Three changes of channel on silica were 0.95 eV off, against 0.57. Six conduction edges by internal photoemission were from 0.4 eV too low to 1.4 eV too high. These figures are from before hydrogen was tethered to the anions in the melt. The channel's gap, which the barrier for electrons subtracts, is unchecked, as are the density, the permittivity and the bonds.", "properties": {}}, "caveats": ["The barriers rest on the dipoles of the film's faces, which the potential and the assumed amount of hydrogen set, and the standard errors leave that out. The potential feels no long-range field, and nothing keeps a film unpolarised. So a stack's barriers are for the film's middle, between faces whose own can differ by 2 eV. An insulator that is grown on a sheet may meet it quite differently, and its screening of the sheet's gap isn't included.", "A stack has a gap if r²SCAN gives it over 0.3 eV at its one k-point. The others are averaged in, and the mean is unsound if they are the majority.", "By our own rule, a cell is partly crystallised if its cations' strongest Bragg peak is over half a perfect crystal's. Glassy ones have 0.15 to 0.4 of it, and some lie between.", "The hybrid's gaps of these glasses can miss those of real films by about 2 eV either way. Silica's is 9.9 eV against a measured 8.9 (Afanas'ev and Stesmans, 2000).", "The quick quench leaves defects in some films, such as molecules of water, or silicon with under four anions."], "against_photoemission": "This very pair wasn't compared. In the check's ZrO₂ on monolayer MoS₂, the barrier for holes is 1.51 eV below one group's measured value. In the check's ZrO₂ on multilayer MoS₂, the barrier for holes is 0.23 eV above one group's measured value. Those two groups' measurements conflict by about 1.7 eV, once the calculated change with thickness is allowed for. This design may miss by another amount.", "this_stack": {"electron_barrier_ev": 2.994, "hole_barrier_ev": 0.643, "r2scan_gap_at_one_k_point_ev": 1.851}, "mean_of_all_stacks": {"electron_barrier_ev": 2.478, "hole_barrier_ev": 1.16, "percent_with_a_gap": 100.0}, "partly_crystallised": false, "strongest_bragg_peak_of_the_cations": 0.327, "closest_pair_across_without_hydrogen": {"atoms": "S–O", "angstrom": 2.7}, "hydrogens_on_no_anion": 0, "oxygens_with_two_or_more_hydrogens": 0, "quench_ps": 14.7, "structure_from_learned_potential": {"lattice_angstrom": [[11.0, 0.0, 0.0], [-5.5, 9.526, 0.0], [0.0, 0.0, 23.838]], "sites_fractional": [["Mo", 0.1456, 0.6712, 0.0529], ["S", 0.8105, 0.3381, 0.9924], ["S", 0.8126, 0.3373, 0.1204], ["Mo", 0.3114, 0.0029, 0.0533], ["S", 0.9772, 0.6687, 0.988], ["S", 0.9811, 0.6733, 0.119], ["Mo", 0.1454, 0.1693, 0.0529], ["S", 0.8141, 0.837, 0.9872], ["S", 0.8136, 0.8371, 0.1171], ["Mo", 0.3102, 0.5014, 0.0519], ["S", 0.9798, 0.1719, 0.9874], ["S", 0.9786, 0.1685, 0.1183], ["Mo", 0.4773, 0.8377, 0.052], ["S", 0.1427, 0.5024, 0.9874], ["S", 0.1464, 0.5043, 0.1179], ["Mo", 0.4779, 0.336, 0.0543], ["S", 0.1461, 0.0034, 0.9875], ["S", 0.1451, 0.0037, 0.1182], ["Mo", 0.6465, 0.6702, 0.0523], ["S", 0.3129, 0.335, 0.9879], ["S", 0.3108, 0.3373, 0.1184], ["Mo", 0.8129, 0.0031, 0.0522], ["S", 0.4776, 0.6695, 0.987], ["S", 0.4775, 0.6703, 0.1153], ["Mo", 0.6443, 0.1699, 0.0551], ["S", 0.3112, 0.8376, 0.9873], ["S", 0.3123, 0.8369, 0.1182], ["Mo", 0.8118, 0.5048, 0.0555], ["S", 0.4794, 0.1708, 0.9892], ["S", 0.4767, 0.1692, 0.1197], ["Mo", 0.9802, 0.8374, 0.0527], ["S", 0.6446, 0.5004, 0.9892], ["S", 0.6432, 0.5052, 0.1195], ["Mo", 0.9786, 0.3364, 0.0542], ["S", 0.6456, 0.0057, 0.9878], ["S", 0.6454, 0.001, 0.1177], ["La", 0.8653, 0.4586, 0.7091], ["La", 0.1429, 0.8197, 0.3708], ["Zr", 0.5059, 0.3305, 0.3242], ["O", 0.478, 0.6366, 0.5269], ["O", 0.5975, 0.1729, 0.605], ["O", 0.8862, 0.402, 0.2748], ["O", 0.3599, 0.1016, 0.4808], ["O", 0.3596, 0.4139, 0.7375], ["O", 0.6615, 0.262, 0.4873], ["Zr", 0.1339, 0.1103, 0.6135], ["O", 0.7018, 0.4552, 0.6456], ["O", 0.8758, 0.1897, 0.5566], ["O", 0.2692, 0.0351, 0.6122], ["O", 0.6476, 0.7294, 0.8688], ["O", 0.1, 0.7554, 0.5785], ["La", 0.5561, 0.5627, 0.436], ["Zr", 0.8791, 0.1953, 0.4676], ["O", 0.8655, 0.477, 0.5606], ["O", 0.8805, 0.3042, 0.6512], ["O", 0.9965, 0.4048, 0.4844], ["O", 0.8192, 0.0065, 0.6885], ["O", 0.2607, 0.5748, 0.2458], ["O", 0.4864, 0.3988, 0.5846], ["O", 0.7707, 0.8375, 0.5022], ["O", 0.3576, 0.0508, 0.7485], ["Zr", 0.0023, 0.4073, 0.578], ["La", 0.8646, 0.7177, 0.5605], ["Zr", 0.542, 0.4887, 0.667], ["O", 0.6217, 0.2291, 0.3354], ["O", 0.6503, 0.8097, 0.2258], ["O", 0.9067, 0.0783, 0.2855], ["O", 0.3525, 0.3678, 0.2892], ["O", 0.6297, 0.6589, 0.7296], ["La", 0.4659, 0.5629, 0.2363], ["Zr", 0.1433, 0.7464, 0.6609], ["O", 0.8244, 0.3165, 0.885], ["O", 0.6876, 0.4969, 0.3689], ["O", 0.0592, 0.6848, 0.2659], ["Zr", 0.7666, 0.8733, 0.3022], ["O", 0.145, 0.3223, 0.6212], ["Zr", 0.2093, 0.4442, 0.6951], ["Zr", 0.8308, 0.8157, 0.6866], ["O", 0.1456, 0.1428, 0.6998], ["Zr", 0.589, 0.8435, 0.5152], ["Zr", 0.6476, 0.3608, 0.5639], ["O", 0.3113, 0.4142, 0.4701], ["O", 0.5546, 0.6871, 0.3239], ["O", 0.499, 0.8678, 0.7909], ["O", 0.6888, 0.695, 0.627], ["O", 0.251, 0.6533, 0.3607], ["O", 0.4843, 0.7444, 0.4321], ["O", 0.6804, 0.0244, 0.4644], ["Zr", 0.8271, 0.5642, 0.2983], ["Zr", 0.9313, 0.9143, 0.4429], ["O", 0.6831, 0.2861, 0.7674], ["O", 0.3512, 0.8661, 0.6563], ["O", 0.9246, 0.7345, 0.4355], ["O", 0.0575, 0.3324, 0.3263], ["O", 0.1256, 0.7336, 0.7483], ["Zr", 0.7484, 0.1085, 0.629], ["Zr", 0.9779, 0.1033, 0.7577], ["Zr", 0.2821, 0.7592, 0.8007], ["O", 0.8672, 0.7618, 0.2946], ["O", 0.6696, 0.1404, 0.2381], ["La", 0.9801, 0.7541, 0.8236], ["O", 0.4221, 0.9639, 0.3786], ["Zr", 0.3142, 0.2079, 0.76], ["O", 0.9563, 0.9327, 0.6169], ["La", 0.2349, 0.5919, 0.4611], ["O", 0.9771, 0.5776, 0.3593], ["Zr", 0.4663, 0.7951, 0.3539], ["O", 0.4343, 0.9178, 0.511], ["O", 0.7575, 0.5764, 0.8657], ["O", 0.2039, 0.5356, 0.5546], ["O", 0.9379, 0.7113, 0.6754], ["La", 0.472, 0.5916, 0.8096], ["O", 0.3626, 0.1258, 0.292], ["O", 0.1442, 0.166, 0.8097], ["Zr", 0.523, 0.0738, 0.4532], ["O", 0.1802, 0.7723, 0.4617], ["O", 0.0964, 0.5465, 0.6561], ["O", 0.8247, 0.1166, 0.8028], ["Zr", 0.2347, 0.9089, 0.5264], ["O", 0.9238, 0.8964, 0.7647], ["Zr", 0.3287, 0.443, 0.5614], ["O", 0.2262, 0.2269, 0.5433], ["Zr", 0.1053, 0.5237, 0.2989], ["O", 0.6412, 0.9819, 0.3233], ["O", 0.9143, 0.5078, 0.8074], ["O", 0.396, 0.5474, 0.6408], ["O", 0.318, 0.6376, 0.7323], ["La", 0.8396, 0.4803, 0.4402], ["La", 0.5097, 0.7872, 0.6766], ["La", 0.0287, 0.3823, 0.8452], ["O", 0.026, 0.1487, 0.4494], ["O", 0.8331, 0.2553, 0.3949], ["Zr", 0.4942, 0.052, 0.2924], ["O", 0.0867, 0.9626, 0.51], ["O", 0.3769, 0.8412, 0.2744], ["O", 0.1865, 0.8122, 0.8566], ["O", 0.4463, 0.2716, 0.6874], ["Zr", 0.4389, 0.086, 0.6673], ["O", 0.6211, 0.9156, 0.5938], ["O", 0.6837, 0.52, 0.5018], ["O", 0.129, 0.0268, 0.3923], ["Zr", 0.8261, 0.2123, 0.3129], ["Zr", 0.6336, 0.0784, 0.7848], ["La", 0.147, 0.1816, 0.3163], ["O", 0.7963, 0.8905, 0.3843], ["O", 0.0512, 0.3331, 0.7499], ["O", 0.3938, 0.3022, 0.397], ["Zr", 0.2406, 0.1927, 0.4597], ["O", 0.469, 0.344, 0.8288], ["O", 0.2566, 0.5855, 0.8408], ["O", 0.5577, 0.1394, 0.8546], ["Zr", 0.7132, 0.3757, 0.8441], ["O", 0.604, 0.0537, 0.6987], ["O", 0.6337, 0.4657, 0.2611], ["H", 0.6616, 0.8811, 0.1995], ["H", 0.6947, 0.2231, 0.2159], ["H", 0.3274, 0.7494, 0.2546], ["H", 0.0837, 0.7243, 0.2288], ["H", 0.7095, 0.6314, 0.8757], ["H", 0.6762, 0.8035, 0.8958], ["H", 0.4257, 0.3024, 0.8643], ["H", 0.5533, 0.0991, 0.891]]}, "structure_after_r2scan": {"lattice_angstrom": [[11.0, 0.0, 0.0], [-5.5, 9.526, 0.0], [0.0, 0.0, 23.838]], "sites_fractional": [["Mo", 0.1216, 0.7238, 0.0523], ["S", 0.7854, 0.3929, 0.9892], ["S", 0.7884, 0.3903, 0.1197], ["Mo", 0.2883, 0.0571, 0.0532], ["S", 0.9536, 0.7227, 0.9873], ["S", 0.9571, 0.726, 0.1187], ["Mo", 0.121, 0.2233, 0.0532], ["S", 0.7883, 0.8908, 0.9868], ["S", 0.7904, 0.8926, 0.117], ["Mo", 0.2868, 0.557, 0.0522], ["S", 0.9568, 0.2254, 0.9871], ["S", 0.9538, 0.2237, 0.1185], ["Mo", 0.4538, 0.89, 0.0526], ["S", 0.1199, 0.5564, 0.9863], ["S", 0.1208, 0.5573, 0.118], ["Mo", 0.4546, 0.3903, 0.0536], ["S", 0.1225, 0.0578, 0.9871], ["S", 0.121, 0.0566, 0.1187], ["Mo", 0.6213, 0.7248, 0.0526], ["S", 0.2883, 0.3897, 0.9873], ["S", 0.2866, 0.3906, 0.1183], ["Mo", 0.789, 0.0581, 0.052], ["S", 0.4543, 0.7238, 0.9867], ["S", 0.4531, 0.723, 0.1178], ["Mo", 0.6209, 0.2243, 0.0538], ["S", 0.2881, 0.8911, 0.987], ["S", 0.2877, 0.8898, 0.1185], ["Mo", 0.7879, 0.558, 0.0546], ["S", 0.4552, 0.2246, 0.9878], ["S", 0.454, 0.2233, 0.1195], ["Mo", 0.9557, 0.8912, 0.0523], ["S", 0.6214, 0.5566, 0.9885], ["S", 0.6211, 0.559, 0.119], ["Mo", 0.9539, 0.3908, 0.0528], ["S", 0.621, 0.0582, 0.9876], ["S", 0.6213, 0.0553, 0.1178], ["La", 0.8769, 0.4403, 0.7097], ["La", 0.1474, 0.8008, 0.3733], ["Zr", 0.5076, 0.3173, 0.3244], ["O", 0.4919, 0.6279, 0.5276], ["O", 0.6081, 0.1599, 0.6069], ["O", 0.8895, 0.3845, 0.2761], ["O", 0.3639, 0.087, 0.4722], ["O", 0.3703, 0.4002, 0.738], ["O", 0.672, 0.2449, 0.4882], ["Zr", 0.1475, 0.1002, 0.6134], ["O", 0.7101, 0.4386, 0.648], ["O", 0.8817, 0.1711, 0.5569], ["O", 0.2835, 0.0263, 0.6102], ["O", 0.6508, 0.7134, 0.874], ["O", 0.1145, 0.7474, 0.5788], ["La", 0.599, 0.5873, 0.4371], ["Zr", 0.8776, 0.1755, 0.4691], ["O", 0.8771, 0.4638, 0.5623], ["O", 0.8926, 0.288, 0.6512], ["O", 0.9996, 0.3848, 0.4848], ["O", 0.8251, 0.9899, 0.6883], ["O", 0.2546, 0.5553, 0.239], ["O", 0.4966, 0.3841, 0.5864], ["O", 0.7717, 0.8242, 0.5012], ["O", 0.3693, 0.0394, 0.7503], ["Zr", 0.0137, 0.3916, 0.5775], ["La", 0.8774, 0.7072, 0.5592], ["Zr", 0.5511, 0.4744, 0.6681], ["O", 0.6034, 0.2007, 0.349], ["O", 0.6593, 0.7977, 0.2244], ["O", 0.9112, 0.0542, 0.2901], ["O", 0.3633, 0.3516, 0.2799], ["O", 0.6393, 0.6461, 0.7303], ["La", 0.4616, 0.5527, 0.2338], ["Zr", 0.1516, 0.73, 0.6608], ["O", 0.839, 0.3064, 0.891], ["O", 0.6883, 0.4796, 0.369], ["O", 0.0647, 0.6715, 0.2671], ["Zr", 0.7679, 0.8497, 0.3033], ["O", 0.1566, 0.309, 0.6203], ["Zr", 0.2198, 0.4294, 0.6947], ["Zr", 0.8412, 0.802, 0.6855], ["O", 0.1542, 0.1314, 0.7003], ["Zr", 0.5877, 0.8338, 0.5155], ["Zr", 0.6591, 0.3486, 0.5661], ["O", 0.3307, 0.4014, 0.4693], ["O", 0.5512, 0.6638, 0.3218], ["O", 0.5053, 0.8524, 0.7942], ["O", 0.6998, 0.6798, 0.6275], ["O", 0.2576, 0.636, 0.3561], ["O", 0.4834, 0.7295, 0.4325], ["O", 0.6813, 0.0066, 0.4591], ["Zr", 0.8311, 0.5453, 0.2994], ["Zr", 0.9331, 0.8975, 0.4414], ["O", 0.6907, 0.2717, 0.7692], ["O", 0.3582, 0.8526, 0.659], ["O", 0.92, 0.7127, 0.4404], ["O", 0.0654, 0.3154, 0.323], ["O", 0.1333, 0.7106, 0.7491], ["Zr", 0.7567, 0.0931, 0.6294], ["Zr", 0.9842, 0.0895, 0.7571], ["Zr", 0.2895, 0.7381, 0.8025], ["O", 0.8678, 0.7411, 0.2914], ["O", 0.6769, 0.142, 0.2442], ["La", 0.9879, 0.7357, 0.8196], ["O", 0.4148, 0.9353, 0.376], ["Zr", 0.3224, 0.1949, 0.7605], ["O", 0.9695, 0.9215, 0.617], ["La", 0.2352, 0.557, 0.4556], ["O", 0.982, 0.5587, 0.3605], ["Zr", 0.4709, 0.7778, 0.3538], ["O", 0.4462, 0.9177, 0.5087], ["O", 0.764, 0.5591, 0.868], ["O", 0.2132, 0.517, 0.551], ["O", 0.9487, 0.6974, 0.6769], ["La", 0.4815, 0.5753, 0.8103], ["O", 0.3657, 0.1081, 0.2882], ["O", 0.1496, 0.1576, 0.8101], ["Zr", 0.534, 0.0703, 0.446], ["O", 0.1857, 0.7464, 0.4629], ["O", 0.1103, 0.5317, 0.6545], ["O", 0.8297, 0.1011, 0.803], ["Zr", 0.2453, 0.8946, 0.5236], ["O", 0.932, 0.8836, 0.7647], ["Zr", 0.344, 0.4316, 0.5597], ["O", 0.2359, 0.2126, 0.5419], ["Zr", 0.1084, 0.506, 0.2966], ["O", 0.6496, 0.9661, 0.3247], ["O", 0.9221, 0.4874, 0.8089], ["O", 0.4053, 0.5345, 0.6413], ["O", 0.3276, 0.6205, 0.735], ["La", 0.8473, 0.464, 0.4424], ["La", 0.5192, 0.7731, 0.6787], ["La", 0.0383, 0.3622, 0.845], ["O", 0.0247, 0.1289, 0.4496], ["O", 0.841, 0.2393, 0.3941], ["Zr", 0.4961, 0.0369, 0.2957], ["O", 0.0935, 0.9446, 0.506], ["O", 0.4056, 0.8306, 0.2674], ["O", 0.1901, 0.7909, 0.8576], ["O", 0.4519, 0.2557, 0.6879], ["Zr", 0.4475, 0.0723, 0.6674], ["O", 0.6232, 0.9008, 0.5946], ["O", 0.6919, 0.5037, 0.5042], ["O", 0.1158, 0.9975, 0.3883], ["Zr", 0.8374, 0.1921, 0.3142], ["Zr", 0.6378, 0.0632, 0.7854], ["La", 0.161, 0.1641, 0.313], ["O", 0.7753, 0.8333, 0.3863], ["O", 0.0577, 0.3209, 0.749], ["O", 0.3584, 0.2685, 0.3853], ["Zr", 0.2411, 0.177, 0.4577], ["O", 0.4768, 0.328, 0.8292], ["O", 0.2662, 0.5663, 0.8436], ["O", 0.5741, 0.1301, 0.859], ["Zr", 0.7266, 0.361, 0.8463], ["O", 0.6123, 0.0387, 0.6998], ["O", 0.644, 0.4381, 0.2604], ["H", 0.6308, 0.8655, 0.2161], ["H", 0.704, 0.2354, 0.2304], ["H", 0.3363, 0.7409, 0.2504], ["H", 0.0871, 0.7196, 0.2317], ["H", 0.7186, 0.6158, 0.8779], ["H", 0.7041, 0.8116, 0.8829], ["H", 0.4332, 0.2782, 0.8635], ["H", 0.5937, 0.0972, 0.8937]]}, "definitions": "The barrier for holes is the channel's valence edge less the insulator's, and that for electrons is the insulator's conduction edge less the channel's. By our own rule, the glass's valence edge passes over one filled level for every 20 anions, which in oxides usually puts it 0.2 to 0.7 eV under the highest, and with nitrogen can put it further. Its conduction edge passes over up to as many empty levels that are spread over fewer than ten atoms.", "run_times": ["r²SCAN and HSE06 on the channel in our DFT code, 2 runs (3 to 12 atoms): 8 to 30 s each on 16 vCPUs (AMD EPYC, Intel Xeon).", "melt, quench and vibrations of the glass with PET-MAD, 6 runs (97 atoms): 1,274 to 2,112 s each on 4 vCPUs (AMD EPYC, Intel Xeon).", "r²SCAN relaxation of the glass in our DFT code, 6 runs (97 atoms): 145 to 419 s each on 16 vCPUs (AMD EPYC).", "levels of the glass in our DFT code, once with HSE06 and twice with dielectric-dependent PBE0, 6 runs (97 atoms): 240 to 477 s each on 16 vCPUs (AMD EPYC, Intel Xeon).", "melt and quench of the film with PET-MAD, 16 runs (126 atoms): 1,556 to 3,026 s each on 4 vCPUs (AMD EPYC).", "relaxation of the sheet on the film with PET-MAD and D3, 16 runs (162 atoms): 496 to 998 s each on 4 vCPUs (AMD EPYC).", "r²SCAN+rVV10 relaxation of the stack in our DFT code, 16 runs (162 atoms): 68 to 155 s each on 16 vCPUs (AMD EPYC, Intel Xeon)."]}